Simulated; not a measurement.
{"formula": "AuSn4", "space_group": "Ccce", "property": "dilute substitutional solute", "of": {"solute": "P"}, "method": {"name": "r²SCAN supercell, relaxed in a fixed cell and corrected for its strain", "program": "dft", "known_error": "In pure non-magnetic metals, plain r²SCAN missed 22 measured heats of solution by 0.13 eV on average and up to 0.5, 32 changes of volume by 0.6 Å³ and up to 3.8, with transition metals' the worst, and 18 bindings with a vacancy by 0.07 eV and up to 0.2, and all three heats at saturation were 0.3 to 0.7 eV too high; no compound was checked."}, "notes": ["One atom of P took the place of one of Sn or Au in a supercell of 60 atoms that repeats every 11.9 Å, and the atoms were relaxed in the fixed cell. Each of two unlike sites was calculated.", "The values leave out spin–orbit coupling.", "The remaining notes are on the crystal's structure and ground state.", "r²SCAN puts grey tin, the reference for Sn, about 0.1 eV per atom too far below white tin, the metal (against the real difference in Mehl et al., arXiv:2010.07168). So a metal's formation energy can be about 0.1 eV too high for each Sn atom, as our fit to measured intermetallics also finds, with a wide scatter. That changes its energy above the hull only where elemental Sn is a competing phase."], "caution": "Some of these results are doubtful; see the notes after them.", "values": {"replaces": "Sn", "heat_of_solution_from_its_element_eV": 0.58, "chemical_potential_of_the_replaced_atom_for_that_heat_from_its_element_eV": 0.0, "heat_of_solution_at_saturation_eV": 0.69, "change_of_volume_Å3_per_solute_atom": -2.8}, "structure": {"origin_choice": 2, "cell": {"a": 6.577, "b": 11.854, "c": 6.538}, "sites": [["Au", "4a", 0, 0.25, 0.25], ["Sn", "16i", 0.1647, 0.1194, 0.5852]], "relaxed_in": "r²SCAN", "starting_structure": "a calculated one from the Materials Project"}, "ground_state": {"method": "r²SCAN", "program": "dft", "energy_above_hull_meV_per_atom": 85, "magnetic_order": "none"}, "notes_on_the_results": {"notes": ["Its heat of solution on Sn is 0.58 eV, counted from black P (space group Cmce; measured enthalpies usually start from red P or else from white P, which lies higher). By these energies the host lies above a mixture of other phases, and so can't grow in equilibrium. The conditions that those would set stand in for its growth, with a chemical potential, counted from the element at 0 K, of 0.00 eV for Sn. The heat would be 1.02 eV on Au. At saturation the heat on Sn is 0.69 eV, with chemical potentials, counted from the elements at 0 K, of −0.11 eV for P and 0.00 eV for Sn, in equilibrium with elemental Sn and solid SnP from our own calculations. That heat depends on how stable solid SnP really is, for which only a predicted structure was used. The higher the heat at saturation, the less dissolves. The host lies 85 meV per atom above its competing phases of other formulas, and is taken as level with them for the chemical potentials, which is a convention: setting them by the host and some of those phases could move a heat by many times that much.", "With the P on Sn, relaxing moves the nearest atoms: 2 Au by 0.01 to 0.26 Å outwards; 6 Sn by 0.01 to 0.31 Å inwards. The P ends 0.74 Å off the site, and as nearest neighbours has 1 Au at 2.59 Å and 3 Sn at 2.68 Å. By the cell's stress and the host's bulk modulus, each atom of P would shrink the crystal by 2.8 Å³, or 11% of a mean atom's volume. This state has no moments, and no run started with one on the solute.", "On Au the P would change the volume by +5.8 Å³, ends 0.63 Å off the site, and has 6 Sn at 2.66 to 3.09 Å.", "No site between the atoms was calculated. Each cell was relaxed again after the P had been pushed 0.3 Å off its place, so that no symmetry could hold it. That lowered the cell's energy by 0.05 eV for the lone P on Au, and the results above are for that form. A lower form may still have been missed. Zero-point motion and the entropy of vibrations are left out."]}, "run_times": {"this_property": ["Choice of a supercell: 2 s on 16 vCPUs (AMD EPYC).", "r²SCAN single point, 6 runs: from 15 s (10 atoms, 750 k-points) to 7.3 min (60 atoms, 5×5×5 k-mesh) on 16 vCPUs (AMD EPYC), summing to 18 min.", "r²SCAN relaxation in a fixed cell, 7 runs (60 atoms, 16 k-points): from 72 s (4 steps) to 3.9 min (7 steps) on 16 vCPUs (AMD EPYC), summing to 17 min.", "Together these used 9.2 vCPU-hours.", "Its runs, timed or not, include those on the perfect crystal, but not any shared ones behind its elements' energies and its competing phases."]}}